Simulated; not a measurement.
{"formula": "PdPtAu2Sn6", "space_group": "P2_1/c", "property": "relaxed structure and formation energy", "method": {"name": "r²SCAN", "program": "dft", "known_error": "On alloys and other crystals with few anions or none in our tests, it missed measured formation enthalpies by 0.05 eV per atom and volumes by 1.5% on average. Its competing phases and elements may have used any of our builds. Put on one zero, their energies agreed within 0.13 meV per atom in nine of ten, but about one magnetic run in fifty ended in another state."}, "notes": ["The values with spin–orbit coupling rest on a further run, with no atom moved. All the others leave it out.", "The hull is built from a list of measured and predicted phases of these elements, in the same method. Most of those were relaxed by a learned potential and then loosely by DFT, which in a few left the potential's cell as it was.", "In our tests the cohesive energies of 22 transition metals missed by 0.4 eV per atom on average, and a compound carries its elements' errors in proportion.", "The states at the Fermi level are averaged over about 0.1 eV.", "A label such as Sn1 counts that element's sites, in the structure's order.", "The formation energy is relative to fcc Pd (ferromagnetic in r²SCAN, unlike the real metal; the moments lower that metal by about 10 meV per Pd atom), fcc Pt, fcc Au and grey Sn.", "Our list of phases has no other structure of this formula, so none was compared.", "r²SCAN puts grey tin, the reference for Sn, about 0.1 eV per atom too far below white tin, the metal (against the real difference in Mehl et al., arXiv:2010.07168). So a metal's formation energy can be about 0.1 eV too high for each Sn atom, as our fit to measured intermetallics also finds, with a wide scatter. That changes its energy above the hull only where elemental Sn is a competing phase."], "values": {"formation_energy_eV_per_atom": -0.234, "energy_above_hull_meV_per_atom": 59, "cohesive_energy_eV_per_atom": 3.85, "band_gap_eV": 0.0, "states_at_fermi_level_per_eV_per_atom": 0.32, "unenhanced_sommerfeld_coefficient_mJ_per_K2_per_mol_of_atoms": 0.76, "density_g_per_cm3": 10.25, "volume_Å3_per_atom": 22.81, "magnetic_order": "none", "formation_energy_with_spin_orbit_eV_per_atom": -0.228, "band_gap_with_spin_orbit_eV": 0.0, "states_at_fermi_level_with_spin_orbit_per_eV_per_atom": 0.33, "dimensions_of_bonding": 3, "is_polar": false, "nearest_neighbours_Å": {"Pt–Sn": 2.68, "Pd–Sn": 2.69, "Au–Sn": 2.73}, "neighbours": {"Pd": "6 Sn (2 at 2.69, 2 at 2.70 and 2 at 2.74 Å) and 2 Au at 3.13 Å", "Pt": "6 Sn (2 at 2.68, 2 at 2.69 and 2 at 2.70 Å) [octahedron, angles 81 to 99°]", "Au": "7 Sn (6 at 2.73 to 2.96 and 1 at 3.39 Å) and 1 Pd at 3.13 Å", "Sn1": "1 Pt at 2.69 Å, 1 Pd at 2.69 Å, 3 Au (1 at 2.80, 1 at 2.96 and 1 at 3.39 Å) and 2 Sn at 3.16 and 3.39 Å", "Sn2": "1 Pt at 2.70 Å, 1 Pd at 2.74 Å, 2 Au at 2.92 and 2.93 Å and 6 Sn at 3.16 to 3.57 Å", "Sn3": "1 Pt at 2.68 Å, 1 Pd at 2.70 Å, 2 Au at 2.73 and 2.81 Å and 6 Sn at 3.49 to 3.56 Å"}, "shortest_distances_of_other_pairs_Å": {"Pt–Au": 3.43}, "lowest_mixture_of_other_formulas": [{"formula": "PdAu2Sn4", "space_group": "C2/m", "share_of_atoms": 0.7, "formation_energy_eV_per_atom": -0.231, "structure_is_from": "Alexandria"}, {"formula": "PtSn2", "space_group": "Fm-3m", "share_of_atoms": 0.3, "formation_energy_eV_per_atom": -0.438, "structure_is_from": "the Materials Project"}], "energy_above_that_mixture_meV_per_atom": 59}, "structure": {"cell": {"a": 7.185, "b": 6.586, "c": 11.982, "beta": 126.44}, "sites": [["Pd", "2a", 0, 0, 0], ["Pt", "2d", 0.5, 0, 0.5], ["Au", "4e", 0.2056, 0.1637, 0.7291], ["Sn", "4e", 0.092, 0.1663, 0.411], ["Sn", "4e", 0.2534, 0.6519, 0.416], ["Sn", "4e", 0.4137, 0.5369, 0.7507]], "relaxed_in": "r²SCAN", "before_relaxation": {"source": "a calculated one from the Alexandria database", "space_group": "P2_1/c", "cell": {"a": 7.261, "b": 6.621, "c": 12.025, "beta": 126.62}, "sites": [["Pd", "2a", 0, 0, 0], ["Pt", "2d", 0.5, 0, 0.5], ["Au", "4e", 0.2045, 0.1748, 0.7312], ["Sn", "4e", 0.0887, 0.1577, 0.4142], ["Sn", "4e", 0.2631, 0.6445, 0.4203], ["Sn", "4e", 0.4128, 0.551, 0.75]]}}, "notes_on_the_results": {"notes": ["DFT reaches this structure both by itself and after a learned potential has taken the relaxation's first steps. No distortion of lower symmetry was looked for, except any that an order of spins or orbitals brings, so the crystal may be unstable against one.", "No lower state came from starting with parallel spins."]}, "run_times": {"relaxation_and_ground_state": ["The learned potential PET-MAD, first guess at the structure, which DFT may not use (20 atoms): 11 s on 4 vCPUs (AMD EPYC).", "r²SCAN single point, 2 runs (20 atoms, 24 k-points, spin-polarised): 62 to 63 s each on 4 vCPUs (Intel Xeon).", "r²SCAN single point, 4 runs (20 atoms): from 14 s (72 k-points, light settings) to 63 s (200 k-points) on 16 vCPUs (Intel Xeon), summing to 2.4 min.", "r²SCAN relaxation, 2 runs (20 atoms): 21 s (36 k-points, 5 steps) and 78 s (90 k-points, 7 steps) on 16 vCPUs (Intel Xeon).", "r²SCAN single point with band energies (20 atoms, 96 k-points, bands at 174 k-points): 58 s on 16 vCPUs (Intel Xeon).", "r²SCAN single point with density of states (20 atoms, 48 k-points, 384-point k-mesh for the density of states): 28 s on 16 vCPUs (Intel Xeon).", "r²SCAN+SOC single point with density of states (20 atoms, 48 k-points, 384-point k-mesh for the density of states): 89 s on 16 vCPUs (Intel Xeon).", "Together these used 2.0 vCPU-hours."]}}